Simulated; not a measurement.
{"what": "Decomposition of TiCl3 in the gas", "formula": "TiCl3", "about": "The first step by which one uncharged molecule falls into two, in the gas, which competes with atomic layer deposition. Routes of several steps, chains of radicals, reactions between molecules and those on surfaces weren't searched, and any of them can be far faster. The molecule is a precursor, a co-reactant or a possible by-product of a cycle that deposits a conductor, and may never have been made. Formulas show which atoms are joined, and no multiple bonds.", "method": {"program": "Our DFT code, in Gaussian basis sets, with all electrons and scalar relativity (X2C), but for the values that are marked as in plane waves.", "search": "The learned potential OrbMol-v2 searched each species' shapes, conformers and spins. It also ranked the breaking of every bond outside a ring, and the usual eliminations, in which an atom or group moves through a ring of up to six to another that then leaves. It sought the saddles of up to six with low products. DFT followed the loss of each ligand from a metal, and what the potential found likeliest of the rest. Retro-ene steps, those that break two bonds of a ring, and most within one alkyl group weren't searched.", "structures": "The lowest few forms of each low spin, and the saddles, were relaxed in PBE0-D3(BJ), which also gave the harmonic vibrations. That used x2c-TZVPPall on C and H, and the energies' basis on other atoms.", "energies": "Single points on those structures, each with a search for lower electronic states, in x2c-TZVPPall (quadruple zeta from K on) with added diffuse functions, and with no counterpoise correction. Open shells are unrestricted, and so is a singlet where that lowers it. Each species has the spin that is lowest in ωB97M-V, which is the main method, and a saddle has the molecule's. ωB97M(2) is a double hybrid, which can fail badly for a partly filled d shell.", "CCSD(T)": "On restricted Hartree–Fock orbitals, in x2c-TZVPPall, plus MP2's change on going to x2c-QZVPPall with added diffuse functions. Hf to Hg instead have cc-pwCVTZ-PP and cc-pwCVQZ-PP, with core potentials. The valence is correlated, with any shells just under it. It isn't extrapolated to a complete basis.", "ωB97M-V in PySCF": "A repeat in a second code, PySCF, on the same structures, in def2-TZVPPD, which has core potentials beyond Kr and otherwise no relativity.", "plane_waves": "Four functionals that are used on metals' surfaces are shown for comparison, and enter no rate. They are PAW single points on the same structures and spins, with 10 Å or more between periodic images, and cutoffs centred on 510 or 570 eV. RPBE has no dispersion, and optB88-vdW is close kin to rev-vdW-DF2, so their agreement shows little.", "thermal_terms": "An ideal gas of rigid rotors with unscaled harmonic vibrations, in one conformer. The entropy of modes under about 100 cm⁻¹ is damped by Grimme's formula. All the methods share these terms, and the spin–orbit shift.", "charges_and_bond_orders": "Intrinsic charges come from our DFT code's own form of intrinsic atomic orbitals, and bond orders are Wiberg–Mayer indices in similar orbitals.", "rates": "A channel with a saddle has transition-state theory's rate, with no tunnelling. One without is a rough ceiling, as no path was calculated: the equilibrium constant, times the rate at which its products would rejoin at every collision of hard spheres 5 Å across. That ceiling and kT/h cap every channel. A barrier to rejoining, a change of spin or the need to line up can make the real rate lower by powers of ten. Each is then slowed to 100 Pa of N2 by Lindemann and Hinshelwood's formula, with strong collisions and harmonic states. They're forward rates alone, and an error of 10 kJ/mol changes one 8-fold at 300 °C. The shared entropies' error can be tenfold too, and isn't in the spread."}, "check_against_measurements": "On 30 measured transition metals' bond enthalpies (nearly all to F, Cl or methyl, and none of them to Zr or Hf), ωB97M-V is off by a mean of 18 kJ/mol (4.8%), and passes the marks that were set beforehand. Against 5 measured rates of silanes' and aluminium alkyls' eliminations at high pressure, the rates were off by a mean factor of 18.1 in ωB97M-V, 19.8 in PBE0-D3(BJ) and 86.0 in r²SCAN-D4. As free-energy barriers, in ωB97M-V, 8 differences between them of over 0.2 eV (0.68 on average) were 29% off, and 100% had the right sign. So ωB97M-V missed our pass mark (tenfold, with differences under 50% off and 85% right in sign). No transition metal's rate was checked, nor the slowing at low pressure.", "searched": {"starts_of_the_molecule": 20, "channels_ranked_by_the_learned_potential": 2, "saddles_sought": 0, "saddles_that_it_found": 0}, "channels": [{"reaction": "TiCl3 → TiCl2 + Cl", "how": "a ligand leaves the metal", "products_less_the_molecule": {"enthalpy_at_298_K_kJ_per_mol": {"ωB97M-V": 426.6, "PBE0-D3(BJ)": 433.9, "r²SCAN-D4": 455.6, "ωB97M(2)": 433.6, "CCSD(T)": 437.7, "ωB97M-V in PySCF": 420.7}, "agreement": "They agree on its sign, and span 35 kJ/mol, or 8% of ωB97M-V's.", "the_same_in_plane_waves": {"rev-vdW-DF2": 467.5, "r²SCAN+rVV10": 456.3, "optB88-vdW": 461.8, "RPBE": 440.7}, "spin–orbit_shift_within_those_kJ_per_mol (only degenerate radicals' and atoms' first-order lowering)": -5.0, "PBE0-D3(BJ)_entropy_at_298_K_and_1_bar_J_per_mol_K": 133}, "ceiling_on_the_forward_rate_at_300_°C": {"log10_per_s_in_100_Pa_of_N2": {"ωB97M-V": -24.8, "PBE0-D3(BJ)": -25.4, "r²SCAN-D4": -27.3, "ωB97M(2)": -25.4, "CCSD(T)": -25.8}, "in_ωB97M-V": {"at_high_pressure": {"log10_per_s": -22.0, "Arrhenius_energy_kJ_per_mol": 426, "log10_of_the_prefactor_per_s": 16.8}, "log10_of_the_share_of_10_Pa_of_this_reactant_that_this_step_alone_would_split_at_equilibrium": -13.9}}}], "these_channels_together": {"conditions": "10 Pa of the vapour in 100 Pa of N2. In ωB97M-V at 300 °C the fastest is TiCl3 → TiCl2 + Cl, which has only a ceiling. It's for single molecules, with no oligomer counted.", "fastest_of_them_at_300_°C": "the same in every method", "log10_of_the_ceiling_on_the_forward_rate_per_s": {"100 °C": {"ωB97M-V": -44.9, "PBE0-D3(BJ)": -45.8, "r²SCAN-D4": -48.8, "ωB97M(2)": -45.8, "CCSD(T)": -46.4}, "200 °C": {"ωB97M-V": -32.7, "PBE0-D3(BJ)": -33.4, "r²SCAN-D4": -35.7, "ωB97M(2)": -33.4, "CCSD(T)": -33.9}, "300 °C": {"ωB97M-V": -24.8, "PBE0-D3(BJ)": -25.4, "r²SCAN-D4": -27.3, "ωB97M(2)": -25.4, "CCSD(T)": -25.8}, "400 °C": {"ωB97M-V": -19.3, "PBE0-D3(BJ)": -19.9, "r²SCAN-D4": -21.5, "ωB97M(2)": -19.9, "CCSD(T)": -20.2}}, "spread_across_methods_in_powers_of_ten": {"100 °C": 3.9, "200 °C": 3.1, "300 °C": 2.5, "400 °C": 2.1}, "°C_at_which_the_ceiling_on_the_forward_rate_reaches_0.01_per_s": {"ωB97M-V": "over 800", "PBE0-D3(BJ)": "over 800", "r²SCAN-D4": "over 800", "ωB97M(2)": "over 800", "CCSD(T)": "over 800"}, "°C_at_which_TiCl3 → TiCl2 + Cl_alone_would_split_1%_of_10_Pa_of_its_reactant_at_equilibrium": {"ωB97M-V": "over 800", "PBE0-D3(BJ)": "over 800", "r²SCAN-D4": "over 800", "ωB97M(2)": "over 800", "CCSD(T)": "over 800"}}, "species": [{"species": "TiCl3", "spin_in_ωB97M-V": "doublet", "spins_relaxed_in_DFT": ["doublet"], "in_PBE0-D3(BJ)": {"ligands": [{"ligand": "Cl", "count": 3, "distances_Å": {"Ti–Cl": [2.19]}, "summed_bond_order": 0.99, "intrinsic_charge_e": -0.4}], "centre's_charge_e": {"intrinsic": 1.18, "Bader": 1.81}, "dipole_moment_D": 0.0, "highest_filled_level_eV": -7.67, "orbital_gap_eV": 4.49, "zero_point_energy_kJ_per_mol": 9.9, "entropy_at_298_K_J_per_mol_K": 333, "atoms_Å": "Ti 0.000 0.000 0.000; Cl 1.697 0.860 -1.086; Cl 0.173 -1.983 0.912; Cl -1.870 1.126 0.174"}}, {"species": "TiCl2", "spin_in_ωB97M-V": "triplet", "spins_relaxed_in_DFT": ["singlet", "triplet"], "other_low_spins'_electronic_energies_over_it_kJ_per_mol": {"broken-symmetry singlet": {"ωB97M-V": 33.9, "PBE0-D3(BJ)": 40.0, "r²SCAN-D4": 43.8, "ωB97M(2)": 40.7}}, "in_PBE0-D3(BJ)": {"ligands": [{"ligand": "Cl", "count": 2, "distances_Å": {"Ti–Cl": [2.234]}, "summed_bond_order": 0.83, "intrinsic_charge_e": -0.51}], "centre's_charge_e": {"intrinsic": 1.02, "Bader": 1.41}, "atoms_Å": "Ti 0.000 0.000 0.000; Cl 1.085 -1.898 0.458; Cl -1.326 1.771 -0.307"}}, {"species": "Cl", "spin_in_ωB97M-V": "doublet"}], "relaxed_again_in_plane_waves": {"method": "From the same search, relaxed in rev-vdW-DF2 with the spin held, and with vibrations by finite differences. Its entropy is harmonic, at 1 bar, with softer modes raised to 50 cm⁻¹.", "species": [{"species": "TiCl3", "in_rev-vdW-DF2": {"spin": "doublet", "entropy_at_298_K_J_per_mol_K": 340, "wavenumbers_cm⁻¹_(imaginary_as_negative)": "74 99 99 353 491 491"}}]}, "run_times": ["search over shapes, conformers and spins, with the learned potential OrbMol-v2, 2 runs (3 to 4 atoms): 20 to 21 s each on 4 vCPUs (AMD EPYC, Intel Xeon).", "rev-vdW-DF2 relaxations and vibrations in plane waves, in our DFT code (4 atoms): 867 s on 8 vCPUs (AMD EPYC).", "single points in four functionals in plane waves, in our DFT code, 4 runs (1 to 4 atoms): 62 to 276 s each on 8 vCPUs (AMD EPYC).", "PBE0-D3(BJ) relaxations and vibrations, in our DFT code, 3 runs (1 to 4 atoms): 5 to 1,007 s each on 4 vCPUs (AMD EPYC).", "single points in four functionals, with PBE0's charges and bond orders, in our DFT code, 4 runs (1 to 4 atoms): 4 to 199 s each on 4 vCPUs (AMD EPYC).", "survey of the ways to fall apart, with the learned potential OrbMol-v2 (4 atoms): 38 s on 4 vCPUs (Intel Xeon).", "CCSD(T) in a triple-zeta basis, and MP2 in a quadruple-zeta one, in our DFT code (4 atoms): 92 s on 8 vCPUs (AMD EPYC).", "CCSD(T) in a triple-zeta basis, and MP2 in a quadruple-zeta one, in our DFT code, 2 runs (1 to 3 atoms): 3 to 91 s each on 4 vCPUs (AMD EPYC)."]}